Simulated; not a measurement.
{"formula": "LaTi4S8", "space_group": "R-3m", "property": "electron–phonon coupling and superconductivity", "method": {"name": "An attempt at harmonic phonons and their coupling to the electrons by linear response in r²SCAN, without spin–orbit coupling, and then at the isotropic Eliashberg equations, with an assumed μ* of 0.13, the conventional value (arXiv:cond-mat/9604124), which we take at the phonons' root mean square energy", "program": "dft", "known_error": "In our tests on 39 superconductors it gave 0.3 to 5.5 times the measured transition temperature, and typically 1.3 times, on 20 its λ was typically 1.5 times the value inferred from experiment, and a few metals that hardly superconduct, or don't, got transitions of up to 12 K."}, "notes": ["The DFT code relaxed the crystal again in r²SCAN, where its volume is the same. Linear response gave its harmonic phonons and their coupling to the electrons, on a mesh that stands for a supercell 12 Å wide. The electrons' smearing of 0.4 eV, with which the phonons were calculated, can hide a weak charge-density wave. For the sums over the Fermi surface, the phonons and their coupling were interpolated onto a much denser mesh."], "caution": "Some of these results are doubtful; see the notes after them.", "structure": {"cell": {"a": 6.908, "c": 20.499}, "sites": [["La", "3a", 0, 0, 0], ["Ti", "3b", 0, 0, 0.5], ["Ti", "9d", 0.5, 0, 0.5], ["S", "6c", 0, 0, 0.2346], ["S", "18h", 0.1635, 0.8365, 0.5702]], "relaxed_in": "r²SCAN", "starting_structure": "a calculated one from the Alexandria database"}, "values": {"electron_phonon_coupling_lambda": null, "superconducting_temperature_K": null}, "ground_state": {"method": "r²SCAN", "program": "dft", "energy_above_hull_meV_per_atom": 13, "magnetic_order": "ferromagnetic", "kind_of_order_is_decided_in_this_method": false}, "notes_on_the_results": {"notes": ["No value is given. The ground state has moments, which a run in PBEsol didn't keep, and this calculation is of the crystal without them.", "The run's numbers follow all the same. They may be far off.", "Coupling: λ = 0.50, with 0.48 states per eV per atom at r²SCAN's Fermi level. The density of states is averaged over much less than 0.1 eV, and a mean over that range differs from it. The phonons that couple have a logarithmic mean of 16.8 meV and a root mean square of 21.5 meV, so λ⟨ω²⟩ = 231 meV². That product goes inversely as the mass of the atoms that move, so it weighs light atoms most, and compares the strength of scattering only between crystals of like masses. The highest phonon is 53.0 meV.", "Phonons under 14.8 meV give half of λ. By wavevector, the 29% of the zone that couples most strongly gives half. The three lowest of the 39 branches give 14%. By the atoms that move, La gives 0.06, Ti gives 0.23 and S gives 0.20.", "Transition: the isotropic Eliashberg equations give 1.2 K with an assumed repulsion of μ* = 0.13 at the phonons' root mean square energy, 2.1 K with 0.10 and 0.62 K with 0.16. McMillan's formula gives 1.4 K, and Allen and Dynes's 1.4 K.", "The anisotropic equations, which let the gap vary over the Fermi surface as it can in a clean crystal, and follow the density of states away from the Fermi level, give 1.7 K. At a quarter of that temperature, the middle 90% of the states at the Fermi level have gaps of 0.09 to 0.29 meV, a spread of 92% of their mean. They fall into two groups, with about 25% of the states near 0.09 and the rest near 0.27 meV.", "The coupling makes the electrons 1 + λ = 1.50 times as heavy, and with that their heat capacity over the temperature is γ = 21.85 mJ/(mol K²) per formula unit. The bands alone give a plasma energy of E = 2.8 eV and a Fermi speed of v = 0.37 × 10⁶ m/s, in the mean over directions. Without defects, the London penetration depth is then ħc√(1 + λ)/E = 86 nm. Mitrović's fit gives a superconducting gap of Δ = 0.184 meV for the isotropic transition, and so a coherence length of ħv/(πΔ(1 + λ)) = 280 nm. The isotropic gap and coherence length may be far off in a crystal with two groups of gaps.", "With an eighth of the points on the mesh for the Fermi surface, λ comes out 5% lower, and the transition 0.3 K lower. The full mesh's density of states is within 3% of the converged one. The phonons' own mesh wasn't refined. The phonons were calculated directly at none of the wavevectors that would double the primitive cell, so an instability there could be missed.", "The remaining notes are on the crystal's structure and ground state.", "The magnetic order is undecided, since the lowest states are too close to rank with confidence. DFT often gives a metal weak moments that the real one lacks, so this one's may not be real."]}, "run_times": {"this_property": ["r²SCAN single point, 2 runs (13 atoms): 6 s (50 k-points) and 19 s (7×7×7 k-mesh) on 4 vCPUs (Intel Xeon).", "r²SCAN relaxation (13 atoms, 196 k-points, 3 steps): 8 s on 16 vCPUs (Intel Xeon).", "r²SCAN DFPT electron–phonon coupling with its ground state, Boltzmann resistivity and Eliashberg equations (13 atoms, 243 k-points, 9-point q-mesh, 4,608-point fine k- and q-mesh): 6.0 h on 60 vCPUs (Intel Xeon).", "Together these used 361 vCPU-hours."]}}